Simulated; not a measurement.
{"formula": "Ba2Au6ZnSn", "space_group": "C2/m", "property": "Mössbauer parameters", "of": {"nucleus": "197Au"}, "method": {"name": "r²SCAN", "program": "dft", "known_error": "Those of linear gold(I) were 11 to 38% too small, and those of square-planar gold(III) up to 1.9 mm/s off, most of all where the measured one is near zero."}, "notes": ["Spin–orbit coupling is left out, which can move the gradients at and beside Au and Sn. In our tests it moved some heavy elements' by next to nothing, and Bi's in Bi₂Se₃ by over half.", "The line was fitted to shifts from −1.47 to +2.45 mm/s, so one outside that range may be further off."], "structure": {"cell": {"a": 12.604, "b": 6.298, "c": 8.466, "beta": 129.57}, "sites": [["Ba", "4i", 0.2508, 0, 0.6984], ["Au", "4i", 0.2453, 0, 0.119], ["Au", "8j", 0.0275, 0.2388, 0.7819], ["Zn", "2a", 0, 0, 0], ["Sn", "2d", 0, 0.5, 0.5]], "relaxed_in": "r²SCAN", "starting_structure": "a calculated one from the Alexandria database"}, "values": {"sites": {"Au1": {"isomer_shift_mm_per_s": null, "quadrupole_splitting_mm_per_s": -2.22, "Vzz_1e21_V_per_m2": -20.5, "asymmetry": 0.36, "Vzz_axis": "at 31° to its shortest bond (to Zn)"}, "Au2": {"isomer_shift_mm_per_s": null, "quadrupole_splitting_mm_per_s": -2.29, "Vzz_1e21_V_per_m2": -20.7, "asymmetry": 0.51, "Vzz_axis": "towards a neighbouring Sn"}}}, "ground_state": {"method": "r²SCAN", "program": "dft", "energy_above_hull_meV_per_atom": 74, "magnetic_order": "none"}, "notes_on_the_results": {"notes": ["The parameters are for atoms at rest. Velocities are for the γ ray of 77.3 keV. The splitting has the sign of eQVzz, for the ground level's tabulated quadrupole moment Q of +547 mb (Stone, IAEA, INDC(NDS)-0833, 2021). A site's number counts its element's sites in the structure's order.", "At Au1 the isomer shift comes out as +3.88 mm/s.", "At Au2 the isomer shift comes out as +4.08 mm/s.", "By Löwdin's projections in the DFT code, Au1's d orbitals hold 9.74 electrons, and dxy + dx²−y² − (dxz + dyz)/2 − dz² is +0.06, with z along the axis of Vzz; Au2's d orbitals hold 9.74 electrons, and dxy + dx²−y² − (dxz + dyz)/2 − dz² is +0.06, with z along the axis of Vzz. These counts move charge from anions to cations, so they compare only between sites with like neighbours, and to about 0.03 electron. A positive imbalance makes Vzz more positive, but uneven p orbitals, which aren't counted, often outweigh it.", "The isomer shift is against a source in Pt, from the density at the nucleus by a straight line that is fitted to the measured shifts of 12 sites. It misses those by nearly a fifth of their range, so the shift isn't given as a value."]}, "run_times": {"this_property": ["r²SCAN single point with electric field gradients (10 atoms, 1,568 k-points): 54 s on 16 vCPUs (Intel Xeon).", "r²SCAN single point with electric field gradients on a coarser k-mesh as a check (10 atoms, 768 k-points): 2.1 min on 4 vCPUs (Intel Xeon).", "r²SCAN single point (10 atoms, 360 k-points): 24 s on 16 vCPUs (Intel Xeon).", "Together these used 29 vCPU-minutes."]}}